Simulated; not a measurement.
{"formula": "Rb2CaTa2O7", "space_group": "I4/mmm", "property": "relaxed structure and formation energy", "method": {"name": "r²SCAN", "program": "dft", "known_error": "On oxides and halides in our tests, it missed measured formation enthalpies by 0.07 eV per atom and volumes by 1% on average. Its competing phases and elements may have used any of our builds. Put on one zero, their energies agreed within 0.13 meV per atom in nine of ten, but about one magnetic run in fifty ended in another state."}, "notes": ["A learned potential took the relaxation's first steps, and DFT finished it. No distortion of lower symmetry was looked for, except any that an order of spins or orbitals brings, so the crystal may be unstable against one.", "The values with spin–orbit coupling rest on a further run, with no atom moved. All the others leave it out.", "The hull is built from a list of measured and predicted phases of these elements, in the same method. Most of those were relaxed by a learned potential and then loosely by DFT, which in a few left the potential's cell as it was.", "In our tests the cohesive energies of 22 transition metals missed by 0.4 eV per atom on average, and a compound carries its elements' errors in proportion.", "A label such as O1 counts that element's sites, in the structure's order.", "The formation energy is relative to bcc Rb, fcc Ca, bcc Ta and O₂ molecules.", "Our list of phases has no other structure of this formula, so none was compared.", "The gap in r²SCAN is typically 20 to 30% too narrow, by our tests."], "values": {"formation_energy_eV_per_atom": -2.945, "energy_above_hull_meV_per_atom": 0, "cohesive_energy_eV_per_atom": 6.23, "band_gap_eV": 2.59, "gap_is_direct": false, "least_direct_gap_eV": 3.12, "density_g_per_cm3": 6.39, "volume_Å3_per_atom": 14.82, "magnetic_order": "none", "formation_energy_with_spin_orbit_eV_per_atom": -2.943, "band_gap_with_spin_orbit_eV": 2.58, "least_direct_gap_with_spin_orbit_eV": 3.06, "dimensions_of_bonding": 3, "is_polar": false, "nearest_neighbours_Å": {"Ta–O": 1.86, "Ca–O": 2.71, "Rb–O": 2.85}, "neighbours": {"Rb": "9 O (4 at 2.85, 1 at 2.99 and 4 at 3.20 Å)", "Ca": "12 O (8 at 2.71 and 4 at 2.81 Å) [CaO₁₂ cuboctahedron]", "Ta": "6 O (1 at 1.86, 4 at 2.00 and 1 at 2.05 Å) [TaO₆ octahedron, uneven bonds, angles 84 to 96°]", "O1": "2 Ta at 2.05 Å (180° apart) and 4 Ca at 2.81 Å", "O2": "1 Ta at 1.86 Å and 5 Rb (4 at 2.85 and 1 at 2.99 Å)", "O3": "2 Ta at 2.00 Å (168° apart), 2 Ca at 2.71 Å and 2 Rb at 3.20 Å"}, "shortest_distances_of_other_pairs_Å": {"Ca–Ta": 3.48, "Rb–Ta": 3.63, "Rb–Rb": 3.81, "Ca–Ca": 3.98, "Ta–Ta": 3.98}, "lowest_mixture_of_other_formulas": [{"formula": "Rb8Ta6O19", "space_group": "I4/m", "share_of_atoms": 0.688, "formation_energy_eV_per_atom": -2.759, "structure_is_from": "the Materials Project"}, {"formula": "Ca4Ta2O9", "space_group": "P2_1/c", "share_of_atoms": 0.312, "formation_energy_eV_per_atom": -3.342, "structure_is_from": "the Materials Project"}], "energy_above_that_mixture_meV_per_atom": -4}, "structure": {"cell": {"a": 3.978, "c": 22.475}, "sites": [["Rb", "4e", 0, 0, 0.193], ["Ca", "2a", 0, 0, 0], ["Ta", "4e", 0, 0, 0.4088], ["O", "2b", 0, 0, 0.5], ["O", "4e", 0, 0, 0.326], ["O", "8g", 0, 0.5, 0.0817]], "relaxed_in": "r²SCAN", "before_relaxation": {"source": "a calculated one, made by putting other elements into a structure from the Materials Project or the Crystallography Open Database and relaxing it with the learned potential PET-OMat", "space_group": "I4/mmm", "cell": {"a": 4.013, "c": 22.832}, "sites": [["Rb", "4e", 0, 0, 0.192], ["Ca", "2a", 0, 0, 0], ["Ta", "4e", 0, 0, 0.4094], ["O", "2b", 0, 0, 0.5], ["O", "4e", 0, 0, 0.327], ["O", "8g", 0, 0.5, 0.0814]]}}, "notes_on_the_results": {"notes": ["Through its 12 O, Ca shares faces with 4 Ca and 8 Ta, and corners with 4 Ca. Through its 6 O, Ta shares faces with 4 Ca, and corners with 5 Ta (Ta–O–Ta 168 to 180°). That count leaves out Rb.", "The relaxed crystal is itself among the listed phases, one from OQMD.", "No moments survive from a start with parallel spins.", "The band gap is indirect, from the zone-boundary point k = (0.5, 0.5, 0) to Γ. The least direct gap lies at Γ. Here k is in the reciprocal axes of the conventional cell."]}, "run_times": {"relaxation_and_ground_state": ["r²SCAN single point, 3 runs (12 atoms): from 6 s (49 k-points, spin-polarised) to 10 s (200 k-points) on 4 vCPUs, summing to 22 s.", "r²SCAN relaxation (12 atoms, 49 k-points, 6 steps): 14 s on 4 vCPUs (Intel Xeon Platinum 8259CL).", "r²SCAN single point with band energies, 2 runs (12 atoms, 49 k-points): 8 s (bands at 16 k-points) and 12 s (bands at 51 k-points) on 4 vCPUs (Intel Xeon).", "r²SCAN+SOC single point with band energies (12 atoms, 49 k-points, bands at 9 k-points): 17 s on 4 vCPUs (Intel Xeon).", "Together these used 4.9 vCPU-minutes."]}}